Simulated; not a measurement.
{"material": "amorphous Bi₅₈Nb₄₂ oxide", "nominal_atomic_percent": {"Bi": 19.86, "Nb": 14.38, "O": 65.75}, "how_its_cells_were_made": "The learned potential PET-MAD-S 1.6 cooled 6 melts of about 99 atoms (starting temperature 3700 to 4300 K) at 81 to 94 K/ps, with its pressure corrected to DFT's, to 45% of their starting temperature, and then to 300 K in a few ps. VASP, in r²SCAN+rVV10 without spin, then relaxed each glass's atoms and volume at 0 K. Springs kept the hot anions from pairing. So fast a quench leaves more disorder than a real glass has, and the composition may really crystallise or unmix.", "cell": "Number 2 of 6. One cell's values scatter about the glass's.", "atoms_in_the_cell": {"Bi": 20, "Nb": 14, "O": 65}, "structure": {"method": "A learned potential's quench, last relaxed in r²SCAN+rVV10 by our DFT code.", "cubic_cell_side_angstrom": 11.411, "positions_angstrom": {"Bi": [[2.75, 9.42, 6.5], [10.74, 10.93, 2.38], [10.08, 6.96, 8.25], [6.68, 1.53, 10.95], [10.39, 7.32, 1.36], [9.26, 3.38, 1.46], [3.72, 11.16, 0.58], [1.88, 1.04, 9.25], [4.03, 8.87, 3.12], [5.06, 3.67, 1.62], [3.45, 4.02, 6.37], [8.11, 8.34, 4.64], [7.87, 3.79, 6.95], [6.45, 9.07, 8.76], [7.64, 0.25, 4.34], [4.14, 7.53, 0.21], [0.94, 0.61, 5.76], [3.89, 3.8, 9.63], [2.07, 5.76, 2.99], [9.59, 10.2, 7.26]], "Nb": [[0.65, 5.12, 10.9], [5.86, 5.85, 4.81], [5.32, 1.25, 6.92], [0.2, 8.11, 4.92], [7.11, 5.66, 10.27], [10.69, 4.41, 4.96], [7.24, 9.9, 1.12], [0.11, 3.77, 7.95], [7.29, 6.32, 2.02], [2.46, 6.88, 8.61], [3.79, 1.02, 4.09], [0.65, 9.52, 10.28], [1.19, 2.48, 2.02], [10.08, 1.52, 9.56]], "O": [[3.67, 8.23, 8.58], [6.17, 7.24, 9.79], [8.89, 0.32, 8.94], [8.91, 5.86, 2.81], [2.84, 9.24, 1.36], [2.09, 11.25, 7.49], [10.01, 8.1, 6.22], [8.92, 10.74, 1.34], [2.61, 10.93, 4.87], [2.31, 10.45, 10.21], [1.42, 7.82, 10.04], [1.93, 1.73, 3.66], [9.16, 2.28, 11.03], [8.35, 5.75, 8.88], [3.53, 1.83, 5.94], [2.02, 1.2, 0.96], [6.26, 0.14, 1.08], [4.65, 2.1, 11.3], [8.02, 7.98, 1.29], [11.1, 9.19, 0.43], [2.1, 3.35, 7.98], [2.51, 3.9, 1.91], [0.03, 0.29, 10.24], [10.64, 8.6, 3.44], [0.47, 3.34, 6.0], [7.05, 9.81, 10.63], [3.75, 6.79, 2.17], [5.41, 8.91, 1.29], [0.29, 3.32, 9.89], [5.88, 6.03, 0.59], [7.14, 1.75, 6.74], [6.14, 4.16, 9.82], [8.48, 8.73, 8.33], [1.57, 7.42, 7.05], [0.98, 6.31, 1.26], [0.59, 9.77, 5.94], [7.03, 2.77, 1.21], [10.8, 1.66, 2.02], [8.95, 3.67, 5.08], [7.1, 9.95, 3.21], [10.34, 5.09, 6.93], [1.94, 8.11, 4.23], [0.07, 3.8, 3.42], [2.53, 5.53, 10.52], [9.78, 11.28, 4.25], [10.58, 6.23, 10.77], [4.74, 2.88, 7.84], [11.36, 6.2, 4.69], [4.08, 11.18, 2.71], [3.73, 5.46, 8.12], [6.31, 4.89, 3.1], [7.04, 6.86, 5.91], [0.15, 1.56, 8.02], [0.07, 3.84, 0.83], [11.06, 9.38, 8.75], [6.41, 7.35, 3.42], [5.17, 0.04, 8.21], [5.8, 4.23, 5.8], [4.67, 2.45, 3.31], [7.68, 10.12, 5.88], [4.13, 6.31, 4.95], [0.65, 5.48, 8.78], [9.65, 3.01, 8.26], [5.3, 0.28, 5.2], [8.24, 5.25, 0.37]]}}, "density": {"method": "The volume that VASP's r²SCAN+rVV10 gave after the learned potential's quench.", "known_error": "It was 4% from the measured density (root mean square) in 45 oxide glasses and dense films.", "g_per_cm3": 7.29}, "thermal_conductivity": {"method": "Calculated by the harmonic theory of Allen and Feldman, in r²SCAN+rVV10 without spin, by our plane-wave PAW DFT code. That relaxed the cell's atoms again at its volume, to 0.003 eV/Å, and found its force constants by perturbation theory, at 500 eV and Γ. They were interpolated to 4×4×4 wavevectors, with the long-ranged forces of the Born charges. A mode's diffusivity sums its couplings to the others by the heat flux, and we gave that sum's delta function a Gaussian's standard deviation of 0.94 meV, which is four spacings of the lower half of the modes. The modes have Bose–Einstein statistics, and the structure is frozen at every temperature. Anharmonicity, the long free paths of sound waves, any electrons' heat and a film's interfaces are left out.", "known_error": "It usually reads low, and it failed its check on films. For about 55 bulk oxide glasses at room temperature, it gave a median 0.8 of the measured value, and 0.65 to 1.1 for eight in ten. About a quarter of those were measured as diffusivities, which we multiplied by our own heat capacities. For 19 oxide and nitride films the median was 0.8 too, but that range was 0.5 to 1.6, and it predicted the changes between one laboratory's films no better than assuming none. In–Zn and In–Ga–Zn oxides read 0.45 to 0.75, and no oxide of Hf or Zr could be checked. Other temperatures are nearly unchecked, and the cold values can be much lower still, as Si₃N₄'s was at 100 K.", "at_300_k_w_per_m_k": 0.641, "along_x_y_and_z_at_300_k_w_per_m_k": [0.607, 0.704, 0.611], "by_temperature_w_per_m_k": {"100 K": 0.331, "150 K": 0.449, "200 K": 0.535, "250 K": 0.597, "300 K": 0.641, "400 K": 0.696, "500 K": 0.727, "600 K": 0.746}}, "dielectric_response": {"method": "Perturbation theory in r²SCAN+rVV10 by our DFT code, on a shifted 2×2×2 mesh, with the ions' part from the harmonic modes at Γ. One soft mode can dominate that part in a cell.", "known_error": "These weren't themselves checked against measurements. In 356 oxide cells both constants were a median 2% above those of a method in VASP, whose static constant erred by about 25% against measured oxides. That one was 1.6 to 1.8 times too high for five of nine films with much La or Zr, and only 0.4 to 0.6 of the four highest measured constants, those of Nb₂O₅, SrTa₂O₆, LaLuO₃ and a bismuth borate.", "electronic_dielectric_constant": 5.3, "static_dielectric_constant": 40.6, "mean_born_charges_e": {"Bi": 4.47, "Nb": 5.99, "O": -2.67}}, "run_times": ["r²SCAN+rVV10 relaxation, perturbation theory with a field and Allen–Feldman sums in our DFT code (99 atoms): 911 s on 16 vCPUs (AMD EPYC)."]}